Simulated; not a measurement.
{"fragment": "AlCl3", "formula": "AlCl3", "covered_by": "Ti*, 26 in the cell, or 19.0 a nm²", "face": "γ-TiAl(110)", "about": "Part of a network of reactions for the thermal atomic layer deposition of TiAl on itself. The slab was cut from the crystal at rev-vdW-DF2's lattice (a = 2.808, c = 4.064 Å), and is 8.4 Å thick, with its lowest 57% of atoms held and Al outermost. Its indices are those of the usual four-atom cell, whose a is √2 times that one. In rev-vdW-DF2 it had the lowest surface energy, by only 1 to 3%, of 8 endings of 5 low-index faces that aren't polar, each in its smallest cell, at chemical potentials midway between those of the film's equilibria with its two neighbouring solids. In rev-vdW-DF2's tests of this slab with Cl, CO and an adatom, a finer k-mesh than the energies' moved an energy of adsorption by up to 0.02 eV (1.3%), a wider cell (where the site was the same) by 0.02 eV (1.4%), and more held layers by 0.09 eV (6.0%), where the percentages are of those energies' mean size. The film is taken to be this form of the crystal, though it may grow in another, or be amorphous. The clean slab has no moment in rev-vdW-DF2, but r²SCAN+rVV10 has a magnetic state that is 5 meV an atom lower, which isn't used.", "method": "Plane-wave PAW DFT in our DFT code. rev-vdW-DF2 made the structures and vibrations, from starts that learned potentials proposed, and r²SCAN+rVV10, optB88-vdW and RPBE are single points on those structures. optB88-vdW is close kin to rev-vdW-DF2, so their agreement shows little. RPBE has no dispersion, so it binds large fragments too weakly, to the slab and to each other. A star marks what is adsorbed. Energies are electronic, with no zero-point energy unless they say so. PET-MAD ran with D3 dispersion. The slab is Al48Ti36, with its lowest 48 atoms held, in a cell of 1.37 nm² by 30 Å, with a dipole correction. Its k-mesh is 2×2 shifted for structures and 3×3 for energies, which are extrapolated from a Gaussian smearing of 0.2 eV. Each energy had a search for lower electronic states. rev-vdW-DF2's also tested for a magnet, and the other methods have spin only where it found one. In a bond or a structure the slab's atoms are marked (s) and the layer's (l), and z is from the slab's highest atom under the layer alone. Atoms count as bonded within 1.22 times the sum of their covalent radii plus 0.1 Å, and hollows of different stacking aren't told apart. The layer serves as the surface. Its atoms stay near their places in the lowest arrangement found in which all touch the slab, and none of the slab's moves by over about 1.8 Å. Each energy is taken against that layer alone. Whatever the equation names is added to the whole layer. Whether such a layer would form, or last at a process's temperature, isn't tested here.", "the_layer_alone_in_rev-vdW-DF2": {"copies_by_their_bonds": {"Ti to 4 Al and 1 Ti": 12, "Ti to 1 Al": 10, "Ti to 2 Al": 4}, "contacts_of_bonding_length_between_copies": {"Ti–Ti": 82}}, "known_errors": ["Against 9 binding energies of H, O and small molecules on Ru, Rh and Ir, derived from measurements, the mean absolute error was 0.33 eV (29% of the mean size) in rev-vdW-DF2, 0.49 (43%) in r²SCAN+rVV10, 0.33 (29%) in optB88-vdW and 0.29 (25%) in RPBE. In rev-vdW-DF2, all of them were too strong. RPBE's error is mostly that of NH₃ and two alkanes, which it binds too weakly or not at all. In rev-vdW-DF2, 7 differences between them of over 0.2 eV (0.61 on average) were 25% off, and 100% had the right sign. So rev-vdW-DF2 missed our pass mark (0.2 eV and 25%, with differences under 50% off and 85% right in sign). Trends between faces are barely tested. No measured case had a halogen, a precursor or a large ligand, or was on Mo or a compound.", "In all 26 whole reactions that were checked against tabulated enthalpies (of metal halides, carbonyls and RuO₄), all four methods put the way from the gaseous precursor to the film too far uphill, by a mean 1.6 to 1.9 eV a molecule (47% to 57% of the mean size). Their spread doesn't show this error, and how it's shared among the steps is unknown.", "That check is of clean faces. Among spectators only two values were checked, water's binding among O on Ru and CO's barrier to burning among O on Rh (with 0.44 of a layer, against the measured 0.5), and the mean absolute error was 0.18 eV (20% of the mean size) in rev-vdW-DF2, 0.33 (37%) in r²SCAN+rVV10, 0.18 (21%) in optB88-vdW and 0.27 (30%) in RPBE. These are too few for a pass.", "A lower arrangement may exist. A fragment that is no step's reactant has seldom had such a start.", "Of 161 random states and tops on covered faces, a search twice as long from another seed found one lower by over 0.1 eV for 29 (18%), by 1.12 eV at most, and only a higher one for 25. It found one for 1 of the 2 that had none.", "In 14 random cases with no spin in the narrower cells, VASP's r²SCAN+rVV10 gave the saddles' heights over their two ends within 0.008 eV of this program's on average (1.0% of their mean size), and 0.04 eV at worst."], "search": "The learned potential PET-MAD relaxed 112 starts, and then 64 changes to the lowest. The starts brought the free molecule down onto the layer, and as that could bond its centre to the surface, 48 more were docked. Another learned potential relaxed the lowest again, with more starts. DFT relaxed 3 of the proposed structures.", "outcome": "No minimum was found in which it and the layer both stay whole. In rev-vdW-DF2 the lowest of the starts that broke gave Al* + 3 Cl*.", "run_times": ["a search for a fragment's layers with the learned potential PET-MAD (112 atoms): 2,841 s on 16 vCPUs (AMD EPYC).", "anneals by molecular dynamics, and relaxations with a learned potential, and not DFT (110 atoms): 113 s on one shared H100.", "relaxations with a learned potential, and not DFT, 2 runs (110 to 114 atoms): 1 to 16 s each on one shared H100.", "rev-vdW-DF2 relaxation of a slab in our DFT code, 4 runs (110 to 114 atoms): 293 to 2,415 s each on 16 vCPUs (AMD EPYC).", "rev-vdW-DF2 single point on a slab in our DFT code, with a search for lower electronic states, 3 runs (110 atoms): 38 to 640 s each on 16 vCPUs (AMD EPYC).", "a search for a fragment's poses with the learned potential PET-MAD (114 atoms): 1,562 s on 16 vCPUs (Intel Xeon).", "r²SCAN+rVV10 single point on a slab in our DFT code, with a search for lower electronic states (110 atoms): 706 s on 16 vCPUs (Intel Xeon).", "optB88-vdW single point on a slab in our DFT code, with a search for lower electronic states (110 atoms): 175 s on 16 vCPUs (Intel Xeon).", "RPBE single point on a slab in our DFT code, with a search for lower electronic states (110 atoms): 66 s on 16 vCPUs (AMD EPYC)."]}